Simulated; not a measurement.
{"formula": "Sc6Rh2Au", "space_group": "Immm", "property": "Mössbauer parameters", "of": {"nucleus": "197Au"}, "method": {"name": "r²SCAN", "program": "dft", "known_error": "Those of linear gold(I) were 11 to 38% too small, and those of square-planar gold(III) up to 1.9 mm/s off, most of all where the measured one is near zero."}, "notes": ["Spin–orbit coupling is left out, which can move the gradients at and beside Au. In our tests it moved some heavy elements' by next to nothing, and Bi's in Bi₂Se₃ by over half.", "Where the asymmetry is near 1, the signs and Vzz's axis say little.", "The line was fitted to shifts from −1.47 to +2.45 mm/s, so one outside that range may be further off."], "values": {"sites": {"Au1": {"isomer_shift_mm_per_s": null, "quadrupole_splitting_mm_per_s": -1.12, "Vzz_1e21_V_per_m2": -9.44, "asymmetry": 0.86, "Vzz_axis": "along a (towards a neighbouring Rh)"}, "Au2": {"isomer_shift_mm_per_s": null, "quadrupole_splitting_mm_per_s": 1.56, "Vzz_1e21_V_per_m2": 13.3, "asymmetry": 0.83, "Vzz_axis": "along a"}}}, "structure": {"cell": {"a": 8.727, "b": 8.784, "c": 9.547}, "sites": [["Sc", "8l", 0, 0.2014, 0.1686], ["Sc", "8m", 0.3041, 0, 0.2434], ["Sc", "8n", 0.3185, 0.2813, 0], ["Rh", "4e", 0.1648, 0, 0], ["Rh", "4i", 0, 0, 0.3628], ["Au", "2b", 0, 0.5, 0.5], ["Au", "2d", 0.5, 0, 0.5]], "relaxed_in": "r²SCAN", "starting_structure": "a calculated one from the Alexandria database"}, "ground_state": {"method": "r²SCAN", "program": "dft", "energy_above_hull_meV_per_atom": 51, "magnetic_order": "none"}, "notes_on_the_results": {"notes": ["The parameters are for atoms at rest. Velocities are for the γ ray of 77.3 keV. The splitting has the sign of eQVzz, for the ground level's tabulated quadrupole moment Q of +547 mb (Stone, IAEA, INDC(NDS)-0833, 2021). A site's number counts its element's sites in the structure's order.", "At Au1 the isomer shift comes out as +5.64 mm/s.", "At Au2 the isomer shift comes out as +4.69 mm/s.", "By Löwdin's projections in the DFT code, Au1's d orbitals hold 9.53 electrons, and dxy + dx²−y² − (dxz + dyz)/2 − dz² is +0.04, with z along the axis of Vzz; Au2's d orbitals hold 9.55 electrons, and dxy + dx²−y² − (dxz + dyz)/2 − dz² is −0.02, with z along the axis of Vzz. These counts move charge from anions to cations, so they compare only between sites with like neighbours, and to about 0.03 electron. A positive imbalance makes Vzz more positive, but uneven p orbitals, which aren't counted, often outweigh it.", "The isomer shift is against a source in Pt, from the density at the nucleus by a straight line that is fitted to the measured shifts of 12 sites. It misses those by nearly a fifth of their range, so the shift isn't given as a value."]}, "run_times": {"this_property": ["r²SCAN single point with electric field gradients (18 atoms, 8×8×8 k-mesh): 3.4 min on 4 vCPUs (Intel Xeon).", "r²SCAN single point with electric field gradients on a coarser k-mesh as a check (18 atoms, 256 k-points): 74 s on 4 vCPUs (Intel Xeon).", "r²SCAN single point (18 atoms, 256 k-points): 20 s on 16 vCPUs (AMD EPYC).", "Together these used 24 vCPU-minutes."]}}